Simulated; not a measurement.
{"formula": "MgZr2Ru5B2", "space_group": "P4/mbm", "property": "orbital make-up of the electronic states", "method": {"name": "r²SCAN, with Löwdin's projections of the states", "program": "our DFT code", "known_error": "In our tests on 61 crystals, our DFT code and VASP agreed within 0.05 eV on a centre and 1 point on a share nine times in ten, but another choice of orbitals often changes a share by 10 to 60% of itself, and typically moves a centre by 0.1 eV, or by 0.3 for an early metal's d and 0.7 for a metal's p."}, "notes": ["Our DFT code projects the states on free atoms' orbitals, made orthogonal by Löwdin's method, and our own script averages over energy, so counts and shares are approximate.", "A shell's centre is the mean energy of the middle 80% of its filled states, over all its element's atoms, and its marks are the means around their 10% and 90% points. Its count includes its share of the bonds, so a formally empty shell has one too.", "Energies are from the Fermi level, and states are counted down to −12 eV, or −17 for Zr 4d and B 2p. A shell may have gaps between its marks, so its centre is a mean and needn't be a level. Weight in a distant band can pull a mark far out, and the centre too.", "Densities of states are of both spins, and are converged to about 5%, except beside narrow peaks and in dips. Those at the Fermi level are averaged over about 0.1 eV, so beside a steep edge they take in its tail.", "The rest of the states lies in shells that aren't named, such as most elements' outer s, or in no orbital, as between the atoms. Most metals' empty p shells aren't projected on, so their neighbours' counts and shares take in part of that weight."], "structure": {"cell": {"a": 9.368, "c": 3.103}, "sites": [["Mg", "2a", 0, 0, 0], ["Zr", "4g", 0.1752, 0.6752, 0], ["Ru", "2c", 0, 0.5, 0.5], ["Ru", "8j", 0.072, 0.2193, 0.5], ["B", "4g", 0.3748, 0.8748, 0]], "relaxed_in": "r²SCAN", "starting_structure": "a calculated one from the Alexandria database"}, "values": {"filled_shells": {"Zr 4d": {"electrons_per_atom": 2.9, "centre_eV": -2.47, "lower_mark_eV": -5.1, "upper_mark_eV": -0.5}, "Ru 4d": {"electrons_per_atom": 7.4, "centre_eV": -2.32, "lower_mark_eV": -4.8, "upper_mark_eV": -0.5}, "B 2p": {"electrons_per_atom": 2.4, "centre_eV": -3.87, "lower_mark_eV": -5.6, "upper_mark_eV": -1.1}}, "states_at_the_fermi_level_per_eV_per_atom": 0.76, "mean_states_per_eV_per_atom_in_ranges_from_the_fermi_level": {"−1.5 to 0 eV": 1.08, "−0.3 to 0 eV": 0.9, "0 to 0.3 eV": 0.54, "0 to 1.5 eV": 0.35}, "shares_at_the_fermi_level_percent": {"Ru 4d": 70, "Zr 4d": 14, "B 2p": 4, "the rest": 12}, "states_at_the_fermi_level_per_eV_per_atom_of_its_element": {"Zr 4d": 0.54, "Ru 4d": 1.06, "B 2p": 0.14}}, "ground_state": {"method": "r²SCAN", "program": "our DFT code", "energy_above_hull_meV_per_atom": 17, "magnetic_order": "none"}, "notes_on_the_results": {"notes": ["Within 1.5 eV of the Fermi level the density of states, per eV and atom and averaged over about 0.1 eV, is highest (1.28) at −0.45 eV. It stays above half of that from −2.58 to +0.08 eV, which reaches beyond those 1.5 eV. Within 1.5 eV of the Fermi level it is lowest (0.21) at +1.25 eV."]}, "run_times": {"this_property": ["Our DFT code, r²SCAN single point with density of states (20 atoms, 176 k-points, 1,029-point k-mesh for the density of states): 35 s on 16 vCPUs (Intel Xeon)."]}}